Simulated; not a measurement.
{"formula": "Tl3Ce2CrSe6", "space_group": "C2/m", "property": "magnetic ground state among collinear orders", "method": {"name": "r²SCAN+rVV10", "program": "dft", "known_error": "On compounds of Ce, Yb and the actinides in our tests, it told rightly whether a magnet has a net moment or is an antiferromagnet in 29 of 41, and gave moments to 30 of 43 that have no magnetic order. Its competing phases and elements may have used any of our builds. Put on one zero, their energies agreed within 0.13 meV per atom in nine of ten, but about one magnetic run in fifty ended in another state."}, "notes": ["The moments are spins alone, and a site's is that within a sphere whose radius is about 0.4 of its atom's shortest bond.", "A label such as Se1 counts that element's sites, in the structure's order.", "The values with spin–orbit coupling rest on a further run, with no atom moved and the spins started along c. All the others leave it out. A small change in Ce's spin doesn't show that the coupling matters little.", "The polarisation is averaged over about 0.1 eV.", "r²SCAN leaves the 4f electron of trivalent Ce at the Fermi level, which can make an insulator a metal. A partly filled 4f shell has several states in r²SCAN, and a calculation can end in one that is up to 0.1 eV per atom above the lowest.", "Without a U, r²SCAN+rVV10 can turn an insulating sulfide or selenide with moments into a metal, as r²SCAN did GaV₄S₈ in our tests, though most such metals had no gap in HSE06 either.", "r²SCAN+rVV10 can give a metal moments that are too large, or that the real one lacks, and can choose the wrong order.", "The moment on Ce is the spin alone, without the orbital moment, which opposes the spin and is usually larger."], "caution": "Some of these results are doubtful; see the notes after them.", "structure": {"cell": {"a": 7.191, "b": 12.387, "c": 7.97, "beta": 107.31}, "sites": [["Tl", "2a", 0, 0, 0], ["Tl", "4g", 0, 0.3233, 0], ["Ce", "4h", 0, 0.1653, 0.5], ["Cr", "2d", 0, 0.5, 0.5], ["Se", "4i", 0.2697, 0, 0.7132], ["Se", "8j", 0.215, 0.3505, 0.6981]], "relaxed_in": "r²SCAN+rVV10", "starting_structure": "a calculated one from the Alexandria database"}, "values": {"magnetic_order": "ferromagnetic", "kind_of_order_is_decided_in_this_method": false, "net_moment_μB_per_formula_unit": 5.0, "magnetisation_T": 0.17, "site_moments_μB": {"Ce": 0.98, "Cr": 3.06, "Se1": -0.06, "Se2": -0.05}, "spin_polarisation_at_fermi_level_percent": 100, "whole_band_gap_of_the_insulating_spin_eV": 1.39, "with_spin_orbit": {"sizes_of_spin_moments_μB": {"Ce": 0.97, "Cr": 3.07}, "net_spin_moment_μB_per_formula_unit": 4.98}, "without_it_on_the_same_k_points": {"sizes_of_spin_moments_μB": {"Ce": 0.99, "Cr": 3.05}, "net_spin_moment_μB_per_formula_unit": 5.0}, "list_of_orders": [{"order": "parallel spins", "energy_meV_per_magnetic_atom": 0}, {"order": "spins opposed in none of the Cr–Cr pairs at 7.16 Å, all of the Ce–Ce pairs at 4.10 Å, none at 7.97 Å and half of the Ce–Cr pairs at 4.14 Å", "energy_meV_per_magnetic_atom": 3.6}, {"order": "spins opposed in half of the Cr–Cr pairs at 7.16 Å, all of the Ce–Ce pairs at 4.10 Å, all at 7.97 Å and 1/3 of the Ce–Cr pairs at 4.14 Å", "energy_meV_per_magnetic_atom": 4.1}, {"order": "spins opposed in all of the Cr–Cr pairs at 7.16 Å, none of the Ce–Ce pairs at 4.10 Å, none at 7.97 Å and 1/3 of the Ce–Cr pairs at 4.14 Å", "energy_meV_per_magnetic_atom": 5.5}]}, "ground_state": {"method": "r²SCAN+rVV10", "program": "dft", "energy_above_hull_meV_per_atom": 61}, "notes_on_the_results": {"notes": ["By their coarse meshes of k-points, the list's energies can be several meV off.", "The magnetic order is undecided, since the lowest states are too close to rank with confidence. One of them has opposed spins and no net moment, and the values are for another.", "This is the lowest state found from 14 collinear starts. The list's distances and energies, per Ce or Cr atom, are from rougher runs with fewer k-points, on the structure relaxed from parallel spins. With the two compared states relaxed and with the full k-points, the best other state (spins opposed in none of the Cr–Cr pairs at 7.16 Å, none of Ce–Ce at 4.10 Å, all at 7.97 Å and none of Ce–Cr at 4.14 Å) lies 2.9 meV per Ce or Cr atom higher. The list leaves out further states, from +4.4 up.", "It is a half-metal, with its gap in the minority spin."]}}